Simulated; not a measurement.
{"property": "binding of a point defect to a dislocation", "host": "GaAs", "host_structure": "zinc-blende", "dislocation": "perfect screw dislocation", "burgers_vector": "1/2⟨110⟩, 4.01 Å long", "line": "⟨110⟩", "form": "glide set, reconstructed with a double period, which in r²SCAN lies 0.04 eV/Å above the lowest form found", "defect": "interstitial O", "series": ["Interstitials at the perfect screw dislocation (glide set) in GaAs, by defect", "Interstitial O at the dislocations of GaAs, by dislocation"], "definition": "The defect's energy in the perfect crystal less that at its best place found at the core, each over the same cell without it, so that a positive value means attraction. The defect is defined by the atoms added and removed, and may take any shape. The main value has the Fermi level at the middle of each method's own gap, and on each side the charge that HSE06 makes stable there, among those found. The cores' own bands keep their filling.", "cell": "A periodic cell of 576 atoms, 16.0 Å long along the line, has two straight dislocations of opposite sign. Each lies 20 Å from the nearest other, and the cell was strained to cancel its mean stress, except along the line. They were begun undissociated, and the cell is too small for widely split partials. One dislocation takes the defect.", "method": "Plane-wave PAW DFT in our DFT code, at 0 K, with no vibrations or spin–orbit coupling. Every run has a cutoff of 330 eV (the middle of its fade, and below the program's default for many elements), with our DFT code's larger frozen core for As, and Gaussian smearing of 0.01 eV. r²SCAN relaxed the structures, at its own lattice. The values in HSE06 and a dielectric-dependent r²SCAN hybrid (8.6% exact exchange, which is 1/ε∞ in r²SCAN) are single points on those. Each supercell's energy follows our DFT code's search for lower electronic states, magnetic ones included. The reference is a perfect supercell of 576 atoms with the same length along the line. Forces are under 0.02 eV/Å, at the k-point (¼, ¼, ¼). Charged cells have Kumagai and Oba's correction, with r²SCAN's static permittivity (a mean of 13.7), and the two cells are aligned by the potential at the atoms farthest from the cores. A charge counts only where our own test finds its carriers bound to the defect, and not spread through the cell or along a core. A carrier that only a hybrid's own relaxation would trap is missed.", "search": "At the core the learned potential PET-MAD made 96 relaxations, from unlike hollows and other places and from random leaps. At each charge of the main search another learned potential relaxed 76 starts. In 48 more in all, the interstitial had changed places with a near atom. DFT relaxed 8 structures: the lowest of those, and at other charges its own lowest and some with a bond opened. The perfect crystal was searched likewise, with 6 in DFT.", "known_errors": "This kind of calculation missed its small check against measurements. In Si, r²SCAN binds neutral O 44% and neutral B 90% more strongly than measured, and neutral Au 53% more weakly, though measurements average over sites. A weaker check of sites, mostly against images of nitride alloys, passed with 9 of 10: in eight cases in GaN, AlN and diamond (four from one experiment) r²SCAN puts the solute on the observed side of the core, as its size alone would, and in GaN it picks the dislocation that gathers more Al, but not the one that gathers more Mg. Binding energies in other hosts, and the charge levels, are unchecked. In 15 repeats, a cell with 1.8 times the atoms changed r²SCAN's binding by 0.025 eV (3%) on average, and by up to 0.08 eV (20%) for a charged dopant in GaAs. In 5, a longer line changed it by 0.016 eV (1%) on average. In 29 random cases, two searches from different seeds, one twice as wide and neither with exchanges of atoms, gave main values within 0.05 eV in 25. For a vacancy and an interstitial in SiC they differed by 0.6 and 0.7 eV (19 and 66%). In 6 cases the energy at some charge differed by over 0.1 eV, so the other charges and the levels are less sure. On 67 bindings in 14 semiconductors, r²SCAN in VASP differed by 0.024 eV (2%) on average, and at most by 0.18 eV (43%), for Cu in InP. That leaves out five in which VASP ended in another spin state, and those in which it gave no value. In 58 tests of r²SCAN, PBEsol and RPBE on small cells, these settings gave forces within 0.5% of those at 600 eV with the default cores.", "charge": {"at_the_core": 0, "in_the_perfect_crystal": 0}, "binding_energy_eV": {"r²SCAN": 2.21, "HSE06": 2.21, "dielectric-dependent r²SCAN hybrid": 2.27}, "agreement": "All find attraction. They span 0.06 eV, or 3% of their mean size.", "by_charge": {"+2": {"r²SCAN at the core": "leaves holes in a band", "r²SCAN in the perfect crystal": "leaves holes in a band"}, "0": {"r²SCAN at the core": "2 Ga at 1.82 Å, 0.0 μB", "r²SCAN in the perfect crystal": "1 As + 1 Ga at 1.75–1.81 Å, 0.0 μB", "binding_eV": {"r²SCAN": 2.21, "HSE06": 2.21}}, "−2": {"r²SCAN at the core": "changes the other dislocation's bonds, probably by passing carriers to it", "r²SCAN in the perfect crystal": "4 Ga at 2.05–2.06 Å, 0.0 μB"}}, "charge_levels": {"about": "Transitions between the charges that count, in eV above the perfect crystal's valence edge, so with no shallow, hydrogen-like ones. HSE06 has only the charges that r²SCAN makes stable in or near its gap, at the core or in the crystal. The core's are given only within the window in which the clean core stays neutral, as judged by the clean array's bands and by opening a bond to trap two carriers. Here it's narrowed by a deeper trap, which separate runs found by relaxing a guest's charged form without the guest.", "r²SCAN": {"crystal's_gap": 0.96, "in_the_perfect_crystal": "none found", "window": [0.14, 0.79], "at_the_core": "none found", "binding_eV_with_the_Fermi_level_at_the_window's_ends": [2.21, 2.21]}, "HSE06": {"crystal's_gap": 1.36, "in_the_perfect_crystal": {"0/−2": 1.26}, "window": [0.17, 1.1], "at_the_core": "none found", "binding_eV_with_the_Fermi_level_at_the_window's_ends": [2.21, 2.21]}}, "by_place": {"about": "r²SCAN's binding at each unlike place that it relaxed, with the charge 0 there and in the perfect crystal.", "columns": ["x from the core's middle (Å)", "y", "the clean site's volume (% over the crystal's)", "nearest atoms", "binding (eV)"], "rows": [[-0.4, 0.3, 3.7, "2 Ga at 1.82 Å", 2.21], [-0.5, -0.2, 4.6, "3 Ga at 1.94–2.06 Å", 1.75], [1.9, 2.7, 2.8, "1 As + 1 Ga at 1.77–1.86 Å", 1.07], [-1.9, -2.7, 2.7, "1 As + 1 Ga at 1.76–1.86 Å", 1.02]]}, "structures_in_r²SCAN": {"about": "Of the main states. Atoms are given in Å from the guest, with z along the line, and at the core y normal to {111}. The crystal's nearest neighbours are 2.45 Å apart. An interstitial's clean site is the six nearest atoms of the clean cell. A Löwdin charge depends on its basis, and suits only a comparison of the two places.", "clean_core": {"period_ang": 8.02, "in_8.02_ang_of_line": {"rings_of_3_4_5_or_7_atoms": {"5": 4, "7": 8}, "atoms_without_their_four_usual_neighbours": {"As bonded to 1 As and 3 Ga": 2, "Ga bonded to 3 As and 1 Ga": 2}}, "shortest_and_longest_bonds_ang": {"Ga–As": [2.39, 2.62], "As–As": [2.59, 2.59], "Ga–Ga": [2.61, 2.61]}, "least_and_greatest_bond_angle_deg": [91, 127]}, "at_the_core": {"ang_from_the_core's_middle": 0.5, "clean_site's_Voronoi_volume_percent_over_the_crystal's": 3.7, "electron's_potential_energy_at_the_clean_site_over_the_far_atoms'_eV": 0.0, "nearest_atoms": "2 Ga at 1.82 Å", "host_atoms_that_moved_over_0.3_bonds": 0, "Lowdin_charge_e": -0.75, "moment_added_to_the_cell_muB": 0.0, "atoms": ["O 0.00 0.00 0.00", "Ga -0.71 0.43 -1.62", "Ga -0.66 0.50 1.62", "As 0.99 -0.74 -2.90", "As 1.01 -0.71 2.90", "As -0.54 2.90 1.67", "As -2.91 -0.53 -1.67", "Ga 3.09 0.18 -1.77", "Ga 0.89 -3.01 1.77", "As -0.54 2.79 -2.32", "As -2.81 -0.49 2.31", "Ga -4.04 0.32 0.30", "Ga 3.22 0.23 2.47", "Ga -1.72 3.68 -0.31", "As 2.99 2.59 -1.01", "Ga 1.81 3.49 1.14", "Ga 0.89 -3.15 -2.47", "Ga -2.65 -2.95 -1.13", "As -1.40 -3.75 1.02", "As 4.19 -0.61 0.30", "As 2.01 -3.77 -0.31"]}, "in_the_perfect_crystal": {"nearest_atoms": "1 As + 1 Ga at 1.75–1.81 Å", "host_atoms_that_moved_over_0.3_bonds": 0, "Lowdin_charge_e": -0.73, "moment_added_to_the_cell_muB": 0.0, "relaxation_volume_from_the_cell's_pressure_ang3": 13.2, "atoms": ["O 0.00 0.00 0.00", "As 1.16 -0.89 -0.96", "Ga -0.40 0.22 1.75", "Ga -0.15 0.04 -2.79", "As -0.24 2.64 1.59", "As -2.62 -0.75 1.58", "Ga 3.38 0.07 -0.59", "Ga 0.99 -3.29 -0.58", "As -0.18 2.48 -2.53", "Ga -1.33 3.30 -0.50", "As -2.46 -0.75 -2.53", "Ga -3.62 0.07 -0.51", "As 0.98 -0.76 3.47", "As 3.26 2.51 -0.53", "Ga 2.11 3.34 1.49", "As -1.35 -4.01 -0.53", "Ga -2.51 -3.20 1.49"]}}, "run_times": ["r²SCAN relaxation of the host alone in the dipole's cell, with a search for lower electronic states, in our DFT code (576 atoms): 50 s on one H100.", "a search of a defect's sites and shapes, with the learned potential PET-MAD, 2 runs (576 atoms): 313 to 492 s each on 16 vCPUs (AMD EPYC).", "r²SCAN relaxation of the defect in the dipole's cell, with a search for lower electronic states, in our DFT code, 8 runs (577 atoms): 51 to 94 s each on one H100.", "relaxations with a learned potential, and not DFT, 9 runs (577 atoms): 6 to 18 s each on one shared H100.", "HSE06 single point of the defect in the dipole's cell, with a search for lower electronic states, in our DFT code (577 atoms): 113 s on one H100.", "HSE06 single point of the host alone in the dipole's cell, with a search for lower electronic states, in our DFT code (576 atoms): 85 s on one H200.", "r²SCAN relaxation of carriers that the clean core traps, in the dipole's cell, with a search for lower electronic states, in our DFT code, 3 runs (576 atoms): 52 to 392 s each on one H200.", "HSE06 single point of carriers that the clean core traps, in the dipole's cell, with a search for lower electronic states, in our DFT code, 2 runs (576 atoms): 87 to 94 s each on one H200.", "r²SCAN relaxation of carriers that the clean core traps, in the dipole's cell, with a search for lower electronic states, in our DFT code (576 atoms): 57 s on one H100.", "dielectric-dependent r²SCAN hybrid single point of the defect in the dipole's cell, with a search for lower electronic states, in our DFT code (577 atoms): 136 s on one H100.", "dielectric-dependent r²SCAN hybrid single point of the host alone in the dipole's cell, with a search for lower electronic states, in our DFT code (576 atoms): 117 s on one H200.", "r²SCAN relaxation of the host alone in the perfect supercell, with a search for lower electronic states, in our DFT code (576 atoms): 41 s on one H100.", "r²SCAN relaxation of the defect in the perfect supercell, with a search for lower electronic states, in our DFT code, 6 runs (577 atoms): 47 to 52 s each on one H100.", "HSE06 single point of the defect in the perfect supercell, with a search for lower electronic states, in our DFT code, 2 runs (577 atoms): 106 to 123 s each on one H100.", "HSE06 single point of the host alone in the perfect supercell, with a search for lower electronic states, in our DFT code (576 atoms): 87 s on one H200.", "dielectric-dependent r²SCAN hybrid single point of the defect in the perfect supercell, with a search for lower electronic states, in our DFT code (577 atoms): 141 s on one H100.", "dielectric-dependent r²SCAN hybrid single point of the host alone in the perfect supercell, with a search for lower electronic states, in our DFT code (576 atoms): 114 s on one H200."]}